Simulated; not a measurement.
{"formula": "La2Pt4Zn3In", "space_group": "P-4m2", "property": "optical response and colour of a metal", "method": {"name": "r²SCAN", "program": "dft", "known_error": "In our tests on 21 metals, its reflectance near 633 nm missed the measured one by 4 percentage points in the median, but by 19 to 28 in copper, TiN and AuAl₂, and in an earlier test by 38 in VN."}, "notes": ["The spectrum is that of independent particles, without local fields or spin–orbit coupling. The free electrons' damping isn't calculated, but taken as 0.1 eV. The transitions between bands are smeared by 0.1 eV, and their lifetimes, which would smooth peaks and dips, are left out.", "A reflectance is a flat surface's at normal incidence, and the colour is that of its mirror reflection in daylight. They and ε are means over polarisations. The film is free-standing and has that mean ε, and the sunlight is AM1.5G. The sphere is far smaller than the wavelength, and a value for a range is a mean over photon energy. The dip is the lowest clear local minimum from 390 to 750 nm, and its place is only rough.", "r²SCAN misplaces the f levels of La, so the transitions from or to them are unreliable.", "The lowest plasmon is taken as the first energy at which ε₁ rises through zero with an ε₂ under 2, or under 5 if that zero is sharp. The strongest peak of energy loss can lie far higher. Over 8 eV ε₁ often grazes zero, so the plasmon can be many eV wide, and another zero could have counted. Its energy hasn't been tested against measurement."], "structure": {"cell": {"a": 4.247, "c": 11.074}, "sites": [["La", "2g", 0, 0.5, 0.2375], ["Pt", "1a", 0, 0, 0], ["Pt", "1b", 0.5, 0.5, 0], ["Pt", "2g", 0, 0.5, 0.6496], ["Zn", "1c", 0.5, 0.5, 0.5], ["Zn", "2g", 0, 0.5, 0.8753], ["In", "1d", 0, 0, 0.5]], "relaxed_in": "r²SCAN", "starting_structure": "a calculated one from the Alexandria database"}, "values": {"unscreened_plasma_energy_of_free_electrons_eV": 4.34, "least_unscreened_plasma_energy_over_polarisations_eV": 3.93, "polarisation_of_plasmon_and_onset": "across c", "lowest_plasmon_eV": 11.18, "interband_onset_eV": null, "reflectance_percent": {"450 nm": 44, "550 nm": 49, "633 nm": 58, "650 nm": 59}, "permittivity_at_633_nm": {"ε1": -6.0, "ε2": 13}, "dip_in_reflectance": {"wavelength_nm": 480, "reflectance_percent": 42}, "interband_ε2": {"0.5 eV": 85, "0.75 eV": 70, "1 eV": 46, "1.25 eV": 25, "1.5 eV": 18, "2 eV": 12, "3 eV": 12, "5 eV": 6.6}, "plasmonic_quality_−ε1/ε2_at_633_nm": 0.47, "colour_CIELAB": {"L*": 76, "a*": 6, "b*": 7, "C*": 9}, "sunlight_absorbed_by_an_opaque_piece_percent": 37, "daylight_through_a_10_nm_film_percent": 37, "width_of_hyperbolic_range_eV": 0.0, "absorption_of_a_small_sphere_in_water_um2_per_um3": {"400 to 700 nm": 21, "700 to 1350 nm": 5.0}, "mean_interband_ε2_from_800_to_2500_nm": 47}, "ground_state": {"method": "r²SCAN", "program": "dft", "energy_above_hull_meV_per_atom": 41, "magnetic_order": "none"}, "notes_on_the_results": {"notes": ["The free electrons' plasma energy is 4.34 eV (4.5 across c and 3.9 along c). The plasmon is given for light polarised across c, where the crystal conducts best. That polarisation's ε₁ first rises through zero at 2.48 eV, but with an ε₂ of 11 that is too damped to count as a plasmon. The lowest zero that is sharp, or has little loss, is the plasmon at 11.18 eV.", "Up to 8 eV, the mean ε₂ of the transitions between bands has a local peak of 13 at 2.8 eV. For light polarised across c, the ε₂ of the transitions between bands is already over 1 at 0.3 eV, the lowest energy that is looked at, so no onset is given. A clear window, in which it stays under 1 just above the plasmon, is looked for only where the plasmon lies under 5 eV.", "Between 0.5 and 5 eV, a small sphere of it in water absorbs with its most prominent peak at 2.40 eV, where its cross-section for each volume is 25 μm² per μm³ and ε is −1.1 + 8.4i. By 5 eV that cross-section has risen further, to 77. The sphere's plasmon needs ε₁ near −3.5 and a small ε₂.", "From 2.76 eV to 3.80 eV, ε₁ is negative for one polarisation and positive for another, and that is the widest of several such stretches. But to count as hyperbolic it has to be larger in size than ε₂ in both, and no such range is 0.05 eV wide. Within that stretch it comes nearest at 3.29 eV, where ε is −2.6 + 9.9i across c and 2.3 + 8.5i along c."]}, "run_times": {"this_property": ["r²SCAN single point with independent-particle optics (10 atoms, 294 k-points, 147-point k-mesh for the optics, 178 bands, k·p interpolation between the k-points): 2.6 min on 4 vCPUs (AMD EPYC)."]}}